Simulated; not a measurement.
{"material": "Hf0.5Zr0.5O2 with N on 1.56% of the anion sites and F on 1.56% of the anion sites, stress-free", "series": ["Fluorite oxides with 1 N on anion sites and 1 F on anion sites, in a cell of 32 formula units, stress-free: the host changes", "Hf0.5Zr0.5O2 with 1 N on anion sites and 1 X on anion sites, in a cell of 32 formula units, stress-free: the element X changes", "Hf0.5Zr0.5O2 with n N on anion sites and n F on anion sites, in a cell of 32 formula units, stress-free: the number n changes"], "method": "Plane-wave PAW DFT in our DFT code, with static nuclei, in a neutral periodic cell of 32 formula units, Hf16Zr16O62NF. Structures were searched with the learned potential PET-MAD, which also proposed the steps, and relaxed on r²SCAN+rVV10's forces at the k-point (¼, ¼, ¼). Values in r²SCAN, PBEsol and LDA are each relaxed again in that functional, on its own lattice, and HSE06's are single points on the r²SCAN+rVV10 structures. Energies, gaps and charges are taken on four k-points that include Γ, after a search for lower electronic states, which also tries spin in the main method, and in the others if the gap is narrow. A gap is between the last filled and the first empty level there, a defect's included. The smooth cutoff is centred at 570 eV, or 510 eV in HSE06. The cell's edges are free and its angles held. The polar phase's long axis is a, its polar and spacer layers alternate along b, and its polar axis is c. Space groups are those of the pure oxides. The starting state was tested for a plateau by relaxing its atoms further, towards 0.001 eV/Å, and then its cell if they moved, and any fall of over 0.5 meV per formula unit was kept. The reversed states and any minimum on a route weren't tested so. The cations are in one fixed quasi-random arrangement. Coordinations are Hoppe's effective ones, with their weighted bond lengths. The dopants' and vacancies' sites aren't searched again in the reversed state, so it can differ in energy. Uniform reversal is a climbing elastic band on which the rows of anions along c are held in step, as is the ions' net shift along a and b. The atoms are otherwise free. A barrier is its top over the starting state. That top wasn't tested for a second unstable direction, so a lower way may lie beside it. The polarisation is half the charge that a reversal moves along c, by Berry phases. Those phases, and the images' and the reversed state's energies, are at (¼, ¼, ¼). The steepest slope is the field along c at which the band's own path would run downhill throughout. Nothing is relaxed in a field, so it only estimates the intrinsic coercive field. Real films switch by nuclei and moving walls, at lower fields. The free path holds no atoms, and its barrier depends on the cell's size. It was searched with PET-MAD, on which its way between the saddles rests. The other methods have only the saddle that is highest in the main one.", "known_errors": ["The checks against measurements give mean differences, for r²SCAN+rVV10 unless another method is named. Our marks were set beforehand. A value's is in brackets, and changes between compositions or stresses have to be within 50% of their size, with 80% going the right way.", "The polarisation by the tetragonal route, against spontaneous ones inferred from Y-doped HfO2 films: 12% off on 3 values (mark 20%). This met our marks.", "That polarisation, against √3 times the remanent one of (111) HfO2 films with Ce, Y or Zr: 2.1 times as large on 5 values (mark 20%); the changes are 46% off; 2 of 2 go the right way. This missed our marks. A remanent value counts only the part of a film that is polar and switches.", "The steepest slope of a uniform reversal's energy against its polarisation, on the route where it's least, against the coercive fields along c of (111) HfO2 films with Ce, Y or Zr: 7.7 times as large on 5 values (mark 50%). This missed our marks. Films switch by nuclei and moving walls.", "Barriers have no measured values. Other dopants weren't checked, nor the effects of vacancies or strain.", "VASP's r²SCAN+rVV10 differs by 4% on 22 barriers (of 74 meV per formula unit on average).", "In undoped crystals, on 24 barriers (of 106 meV per formula unit on average), the differences from the RPA are 5% for r²SCAN+rVV10, 7% for r²SCAN, 5% for PBEsol, 9% for LDA and 12% for HSE06.", "The free path is searched twice, the second time harder, and the lower sound one is kept. ", "Our DFT code warns that the Berry phases' mesh is coarse, but 2×2×4 k-points changed 15 polarisations by 0.3% at most.", "Another quasi-random arrangement of the dopants changed 48 uniform barriers by 11% on average, and 37 meV per formula unit at most."], "starting_state": {"r²SCAN+rVV10": {"a_b_c_A": [5.251, 5.044, 5.071], "volume_per_cation_site_A3": 33.58, "by_element": {"Hf": {"coordination": 6.8, "bond_A": 2.135, "bader_charge_e": 2.73}, "Zr": {"coordination": 6.7, "bond_A": 2.145, "bader_charge_e": 2.69}, "O": {"coordination": 3.4, "bond_A": 2.138, "bader_charge_e": -1.36}, "N": {"coordination": 3.9, "bond_A": 2.113, "bader_charge_e": -1.7}, "F": {"coordination": 3.0, "bond_A": 2.252, "bader_charge_e": -0.82}}, "mean_anion_shifts_from_fluorite_A": {"tetragonal_along_a": 0.352, "polar_along_c": 0.284, "antipolar_along_c": 0.282}}, "gap_eV": {"r²SCAN+rVV10": 4.3, "HSE06": 5.33}}, "uniform_reversal": {"by the tetragonal structure": {"motion": "The threefold oxygens go back through their fluorite sites, and the same layers end polar.", "barrier_meV_per_formula_unit": {"r²SCAN+rVV10": 63.9, "r²SCAN": 64.1, "PBEsol": 60.8, "LDA": 57.0, "HSE06": 62.0}, "polarisation_uC_per_cm2": {"r²SCAN+rVV10": 52.1, "r²SCAN": 50.4, "PBEsol": 52.8, "LDA": 54.9}, "steepest_slope_as_a_field_there_and_back_MV_per_cm": {"r²SCAN+rVV10": [15.2, 14.5], "r²SCAN": [15.0, 13.8], "PBEsol": [14.5, 13.8], "LDA": [14.9, 14.3]}, "reversed_state's_energy_meV_per_formula_unit": {"r²SCAN+rVV10": 2.2, "r²SCAN": 2.0, "PBEsol": 2.1, "LDA": 2.3}, "r²SCAN+rVV10": {"tetragonal_minimum": "yes", "anions'_mean_travel_against_the_cations_A": 0.568, "effective_charge_of_an_anion_over_that_travel_e": -1.92, "images": {"charge_switched_uC_per_cm2": [0.0, 7.1, 13.9, 21.7, 33.2, 40.0, 52.3, 70.0, 76.2, 83.4, 90.4, 97.2, 104.2], "energy_meV_per_formula_unit": [0.0, 8.5, 28.3, 51.2, 63.9, 61.9, 58.0, 63.0, 60.8, 49.2, 29.1, 10.3, 2.2], "largest_force_left_eV_per_A": 0.03}}, "top": {"r²SCAN+rVV10": {"a_b_c_A": [5.214, 5.073, 5.078], "volume_per_cation_site_A3": 33.57, "by_element": {"Hf": {"coordination": 6.4, "bond_A": 2.129, "bader_charge_e": 2.73}, "Zr": {"coordination": 6.4, "bond_A": 2.141, "bader_charge_e": 2.69}, "O": {"coordination": 3.2, "bond_A": 2.134, "bader_charge_e": -1.36}, "N": {"coordination": 3.8, "bond_A": 2.113, "bader_charge_e": -1.72}, "F": {"coordination": 2.9, "bond_A": 2.245, "bader_charge_e": -0.82}}, "mean_anion_shifts_from_fluorite_A": {"tetragonal_along_a": 0.289, "polar_along_c": 0.095, "antipolar_along_c": 0.064}}, "gap_eV": {"r²SCAN+rVV10": 4.52, "HSE06": 5.55}}}, "with the layers changing roles": {"motion": "The spacer layers turn polar as the polar ones turn into spacers. Halfway is the Pbcn structure, or the tetragonal one where the antipolar shift vanishes.", "barrier_meV_per_formula_unit": {"r²SCAN+rVV10": 107.6, "r²SCAN": 81.2, "PBEsol": 106.3, "HSE06": 68.0}, "HSE06_along_the_band": {"about": "The r²SCAN+rVV10 top is image 8, where the start is 0. HSE06 was run on each inner image whose r²SCAN+rVV10 energy over the start is positive and exceeds 80% of HSE06's at that top, and its highest counts as its top. Its own path wasn't relaxed.", "energy_by_image_meV_per_formula_unit": {"2": 37.3, "3": 56.9, "4": 52.3, "5": 39.6, "6": 31.7, "7": 45.8, "8": 63.5, "9": 68.0, "10": 53.7}}, "another_way": "In r²SCAN+rVV10 this band keeps an antipolar shift halfway, as the Pbcn structure does. A second band to the same state, begun by the tetragonal structure, has a barrier of 71.4 meV per formula unit. So this route's other values aren't for the lowest way to that state.", "polarisation_uC_per_cm2": {"r²SCAN+rVV10": 52.7, "r²SCAN": 50.9, "PBEsol": 53.3, "LDA": 55.7}, "steepest_slope_as_a_field_there_and_back_MV_per_cm": {"r²SCAN+rVV10": [18.0, 14.5], "r²SCAN": [14.9, 11.1], "PBEsol": [17.5, 13.5]}, "reversed_state's_energy_meV_per_formula_unit": {"r²SCAN+rVV10": 25.1, "r²SCAN": 24.9, "PBEsol": 26.1, "LDA": 26.8}, "no_field": "In LDA the band takes another way, or is too irregular for one.", "antipolar_shift_near_halfway_A": {"r²SCAN+rVV10": 0.37, "r²SCAN": 0.38, "PBEsol": 0.37, "LDA": 0.0}, "r²SCAN+rVV10": {"anions'_mean_travel_against_the_cations_A": 0.566, "effective_charge_of_an_anion_over_that_travel_e": -1.95, "images": {"charge_switched_uC_per_cm2": [0.0, 10.7, 22.1, 32.8, 43.1, 48.6, 53.2, 56.3, 62.9, 72.2, 82.7, 94.8, 105.4], "energy_meV_per_formula_unit": [0.0, 16.4, 57.0, 90.7, 102.2, 99.4, 97.5, 102.6, 107.8, 99.3, 71.7, 38.3, 25.1], "largest_force_left_eV_per_A": 0.07}}, "top": {"r²SCAN+rVV10": {"a_b_c_A": [5.524, 5.028, 5.142], "volume_per_cation_site_A3": 35.71, "by_element": {"Hf": {"coordination": 5.8, "bond_A": 2.086, "bader_charge_e": 2.73}, "Zr": {"coordination": 5.7, "bond_A": 2.097, "bader_charge_e": 2.69}, "O": {"coordination": 2.9, "bond_A": 2.091, "bader_charge_e": -1.36}, "N": {"coordination": 3.0, "bond_A": 2.052, "bader_charge_e": -1.72}, "F": {"coordination": 2.8, "bond_A": 2.238, "bader_charge_e": -0.82}}, "mean_anion_shifts_from_fluorite_A": {"tetragonal_along_a": 0.477, "polar_along_c": -0.06, "antipolar_along_c": 0.299}}, "gap_eV": {"r²SCAN+rVV10": 4.51, "HSE06": 5.5}}}, "across the cation planes": {"motion": "The threefold oxygens go on through a plane of cations, by the Pbcm structure. That moves charge the opposite way to the other two routes.", "barrier_meV_per_formula_unit": {"r²SCAN+rVV10": 146.6, "r²SCAN": 158.6, "PBEsol": 148.0, "LDA": 145.4, "HSE06": 176.7}, "polarisation_uC_per_cm2": {"r²SCAN+rVV10": 66.7, "r²SCAN": 67.7, "PBEsol": 66.3, "LDA": 66.2}, "steepest_slope_as_a_field_there_and_back_MV_per_cm": {"r²SCAN+rVV10": [16.2, 16.3], "r²SCAN": [17.1, 17.1], "PBEsol": [17.3, 17.4], "LDA": [18.2, 18.4]}, "reversed_state's_energy_meV_per_formula_unit": {"r²SCAN+rVV10": 2.4, "r²SCAN": 2.5, "PBEsol": 2.4, "LDA": 2.4}, "r²SCAN+rVV10": {"anions'_mean_travel_against_the_cations_A": 0.698, "effective_charge_of_an_anion_over_that_travel_e": -2.0, "images": {"charge_switched_uC_per_cm2": [0.0, 8.5, 19.5, 33.2, 49.4, 67.7, 84.8, 100.2, 113.8, 124.8, 133.3], "energy_meV_per_formula_unit": [0.0, 9.8, 40.7, 87.3, 130.0, 146.5, 130.6, 88.7, 42.4, 12.0, 2.4], "largest_force_left_eV_per_A": 0.04}}, "top": {"r²SCAN+rVV10": {"a_b_c_A": [5.274, 4.983, 4.996], "volume_per_cation_site_A3": 32.82, "by_element": {"Hf": {"coordination": 6.2, "bond_A": 2.118, "bader_charge_e": 2.71}, "Zr": {"coordination": 6.2, "bond_A": 2.128, "bader_charge_e": 2.67}, "O": {"coordination": 3.1, "bond_A": 2.11, "bader_charge_e": -1.35}, "N": {"coordination": 4.0, "bond_A": 2.097, "bader_charge_e": -1.67}, "F": {"coordination": 2.3, "bond_A": 2.208, "bader_charge_e": -0.82}}, "mean_anion_shifts_from_fluorite_A": {"tetragonal_along_a": 0.372, "polar_along_c": 0.63, "antipolar_along_c": 0.629}}, "gap_eV": {"r²SCAN+rVV10": 4.24, "HSE06": 5.25}}}}, "easiest_uniform_route": {"r²SCAN+rVV10": "by the tetragonal structure", "r²SCAN": "by the tetragonal structure", "PBEsol": "by the tetragonal structure", "HSE06": "by the tetragonal structure", "note": "r²SCAN+rVV10 counts the second band with the layers changing roles. The other methods have only the first bands."}, "lowest_free_path_found": {"search": "PET-MAD relaxed 14 paths, towards 3 reversed states. The one that was kept, by its r²SCAN+rVV10 top, began as the route across the cation planes, taken by single rows of oxygen. It has 4 high summits in PET-MAD, of which r²SCAN+rVV10 refined 1. No path began from the second, lower band with the layers changing roles, which might have led to a lower one.", "barrier_meV_per_formula_unit": {"r²SCAN+rVV10": 55.5, "r²SCAN": 59.8, "PBEsol": 54.8, "LDA": 54.7, "HSE06": 66.0}, "PET-MAD": {"deepest_well_on_the_way_under_both_polar_states_meV_per_formula_unit": 13}, "r²SCAN+rVV10": {"barrier_eV_per_cell": 1.78, "barrier_over_the_lowest_uniform_one": 0.87, "rows_of_oxygen_at_the_top": {"under a fifth of the way": 5, "on their way": 3, "over four fifths of the way": 0}}, "top": {"r²SCAN+rVV10": {"a_b_c_A": [5.246, 5.014, 5.066], "volume_per_cation_site_A3": 33.31, "by_element": {"Hf": {"coordination": 6.6, "bond_A": 2.131, "bader_charge_e": 2.72}, "Zr": {"coordination": 6.7, "bond_A": 2.145, "bader_charge_e": 2.68}, "O": {"coordination": 3.3, "bond_A": 2.132, "bader_charge_e": -1.35}, "N": {"coordination": 4.0, "bond_A": 2.129, "bader_charge_e": -1.69}, "F": {"coordination": 3.0, "bond_A": 2.27, "bader_charge_e": -0.82}}, "mean_anion_shifts_from_fluorite_A": {"tetragonal_along_a": 0.353, "polar_along_c": 0.449, "antipolar_along_c": 0.452}}, "gap_eV": {"r²SCAN+rVV10": 4.21, "HSE06": 5.23}}}, "changes": {"from": "Hf0.5Zr0.5O2, stress-free", "the barrier to uniform reversal by the tetragonal structure, in meV per formula unit": {"r²SCAN+rVV10": 1.7, "r²SCAN": 3.0, "PBEsol": 1.6, "LDA": 0.1, "HSE06": 2.6, "methods_agree_on_the_sign": "too close to tell"}, "the barrier to uniform reversal with the layers changing roles, in meV per formula unit": {"r²SCAN+rVV10": 9.3, "r²SCAN": 11.1, "PBEsol": 9.0, "HSE06": 13.7, "methods_agree_on_the_sign": "yes among these, but there is no value in LDA"}, "the barrier to uniform reversal across the cation planes, in meV per formula unit": {"r²SCAN+rVV10": -1.6, "r²SCAN": -3.2, "PBEsol": -4.4, "LDA": -2.9, "HSE06": -4.8, "methods_agree_on_the_sign": "too close to tell"}, "the barrier on the lowest free path found, in meV per formula unit": {"r²SCAN+rVV10": -1.3, "r²SCAN": -1.6, "PBEsol": -1.5, "LDA": -1.2, "methods_agree_on_the_sign": "too close to tell"}, "the polarisation that reverses by the tetragonal structure, in μC/cm²": {"r²SCAN+rVV10": -1.7, "r²SCAN": -1.6, "PBEsol": -1.7, "methods_agree_on_the_sign": "yes"}, "the polarisation that reverses across the cation planes, in μC/cm²": {"r²SCAN+rVV10": -0.6, "r²SCAN": -0.8, "PBEsol": -0.7, "LDA": -0.5, "methods_agree_on_the_sign": "yes"}}, "r²SCAN+rVV10_structure_at_the_top_by_the_tetragonal_structure": {"cell_A": [[10.427, 0.0, 0.0], [0.0, 10.146, 0.0], [0.0, 0.0, 10.155]], "fractional_positions": {"Hf": "0.0057 0.0051 0.0086; 0.0039 0.0036 0.5120; 0.9944 0.2434 0.7617; 0.0054 0.5012 0.5156; 0.9959 0.7507 0.2616; 0.2561 0.2482 0.5118; 0.2505 0.7397 0.5032; 0.4946 0.2492 0.2601; 0.4952 0.2480 0.7625; 0.5037 0.4986 0.0143; 0.5055 0.5029 0.5132; 0.4944 0.7472 0.2623; 0.7406 0.0024 0.7622; 0.7560 0.2472 0.0118; 0.7550 0.2497 0.5107; 0.7565 0.7469 0.0136", "Zr": "0.9957 0.2471 0.2631; 0.0039 0.5014 0.0110; 0.9957 0.7526 0.7637; 0.2454 0.0018 0.2629; 0.2340 0.0178 0.7744; 0.2502 0.2467 0.0104; 0.2452 0.4985 0.2598; 0.2462 0.5021 0.7636; 0.2521 0.7489 0.0123; 0.5046 0.0014 0.0124; 0.5071 0.0076 0.5086; 0.5004 0.7446 0.7706; 0.7467 0.0019 0.2619; 0.7475 0.5025 0.2626; 0.7474 0.4990 0.7635; 0.7551 0.7471 0.5119", "O": "0.1482 0.1325 0.1464; 0.1034 0.1300 0.3918; 0.1439 0.1349 0.6357; 0.0930 0.3845 0.1537; 0.1580 0.3847 0.4050; 0.0912 0.3866 0.6571; 0.1601 0.3932 0.9087; 0.1483 0.6315 0.1419; 0.1026 0.6324 0.3924; 0.1504 0.6317 0.6391; 0.1013 0.6318 0.8898; 0.0934 0.8841 0.1486; 0.1564 0.8818 0.4001; 0.0900 0.8876 0.6503; 0.1519 0.8790 0.8977; 0.3985 0.1168 0.1435; 0.3540 0.1184 0.3925; 0.3947 0.1159 0.6437; 0.3586 0.1233 0.8934; 0.3458 0.3650 0.1524; 0.4095 0.3641 0.4037; 0.3427 0.3654 0.6516; 0.4071 0.3686 0.8994; 0.3995 0.6178 0.1399; 0.3523 0.6160 0.3878; 0.3999 0.6263 0.6369; 0.3540 0.6221 0.8900; 0.3437 0.8632 0.1542; 0.4072 0.8611 0.4098; 0.4026 0.8699 0.8980; 0.6483 0.1312 0.1376; 0.6043 0.1362 0.3875; 0.6468 0.1328 0.6376; 0.6031 0.1274 0.8865; 0.5938 0.3840 0.1523; 0.6585 0.3888 0.4048; 0.5908 0.3853 0.6527; 0.6560 0.3800 0.9019; 0.6483 0.6323 0.1422; 0.6013 0.6339 0.3922; 0.6498 0.6312 0.6428; 0.6036 0.6265 0.8939; 0.5917 0.8850 0.1556; 0.6583 0.8894 0.4068; 0.5811 0.8893 0.6573; 0.6548 0.8789 0.9019; 0.8982 0.1181 0.1391; 0.8530 0.1213 0.3901; 0.8948 0.1164 0.6400; 0.8500 0.1180 0.8891; 0.8431 0.3651 0.1513; 0.9079 0.3669 0.4035; 0.8420 0.3651 0.6502; 0.9066 0.3647 0.9006; 0.8995 0.6202 0.1406; 0.8541 0.6205 0.3898; 0.9003 0.6193 0.6403; 0.8517 0.6188 0.8916; 0.8414 0.8617 0.1557; 0.9079 0.8676 0.4016; 0.8366 0.8646 0.6547; 0.9041 0.8663 0.9047", "N": "0.1068 0.1328 0.8901", "F": "0.3306 0.8628 0.6535"}}, "notes_on_the_results": {"doubts": ["In LDA the band with the layers changing roles settled on another way than in r²SCAN+rVV10, so its top (67.6 meV per formula unit) isn't counted as this route's barrier."]}, "run_times": ["tighter r²SCAN+rVV10 relaxations of the phases in our DFT code, 5 runs (96 atoms): 51 to 110 s each on 8 vCPUs (AMD EPYC 9755).", "one route's r²SCAN+rVV10 relaxations and elastic bands in our DFT code, with starts and steps from PET-MAD, 4 runs (96 atoms): 590 to 1,227 s each on 8 vCPUs (AMD EPYC 9755).", "a search for paths with PET-MAD, and its r²SCAN+rVV10 saddles in our DFT code, 2 runs (96 atoms): 965 to 1,440 s each on 16 vCPUs (AMD EPYC 9755).", "r²SCAN+rVV10 single points in our DFT code, with a search for lower electronic states and Bader charges (96 atoms): 2,035 s on 8 vCPUs (AMD EPYC 9755).", "the phases, bands and saddle relaxed again in r²SCAN, in our DFT code, with steps from PET-MAD (96 atoms): 2,613 s on 8 vCPUs (AMD EPYC 9755).", "tighter r²SCAN relaxations of the phases in our DFT code (96 atoms): 446 s on 8 vCPUs (AMD EPYC 9755).", "r²SCAN single points in our DFT code, with a search for lower electronic states (96 atoms): 1,152 s on 8 vCPUs (AMD EPYC 9755).", "the phases, bands and saddle relaxed again in PBEsol, in our DFT code, with steps from PET-MAD (96 atoms): 1,359 s on 8 vCPUs (AMD EPYC 9755).", "tighter PBEsol relaxations of the phases in our DFT code (96 atoms): 306 s on 8 vCPUs (AMD EPYC 9755).", "PBEsol single points in our DFT code, with a search for lower electronic states (96 atoms): 242 s on 8 vCPUs (AMD EPYC 9755).", "the phases, bands and saddle relaxed again in LDA, in our DFT code, with steps from PET-MAD (96 atoms): 2,659 s on 8 vCPUs (AMD EPYC 9755).", "tighter LDA relaxations of the phases in our DFT code (96 atoms): 151 s on 8 vCPUs (AMD EPYC 9755).", "LDA single points in our DFT code, with a search for lower electronic states (96 atoms): 184 s on 8 vCPUs (AMD EPYC 9755).", "HSE06 single points in our DFT code, with a search for lower electronic states, 2 runs (96 atoms): 75 to 92 s each on one H100.", "r²SCAN+rVV10 single points in our DFT code, with a search for lower electronic states and Berry phases (96 atoms): 2,728 s on 8 vCPUs (AMD EPYC 9755).", "r²SCAN single points in our DFT code, with a search for lower electronic states and Berry phases (96 atoms): 2,738 s on 8 vCPUs (AMD EPYC 9755).", "PBEsol single points in our DFT code, with a search for lower electronic states and Berry phases (96 atoms): 635 s on 8 vCPUs (AMD EPYC 9755).", "LDA single points in our DFT code, with a search for lower electronic states and Berry phases (96 atoms): 605 s on 8 vCPUs (AMD EPYC 9755).", "r²SCAN+rVV10 single points in our DFT code, with a search for lower electronic states (96 atoms): 247 s on 8 vCPUs (AMD EPYC 9755)."]}